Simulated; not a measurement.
{"formula": "RbCl", "space_group": "Fm-3m", "property": "lattice thermal conductivity", "of": {"temperature_K": 600}, "method": {"name": "the phonons' Boltzmann equation with three-phonon, four-phonon and isotope scattering, and wave-like tunnelling between branches, on forces from r²SCAN+rVV10", "program": "The DFT code, phono3py 4.13 and FourPhonon 1.3, with our own scripts for the force constants", "known_error": "In our tests near 300 K, some in PBEsol, crystals that were too anharmonic for this method or had imaginary modes came out at 0.3 to 4 times the measured value."}, "notes": ["Wavevectors q are in the reciprocal axes of the conventional cell.", "The remaining notes are on the crystal's structure and ground state.", "The gap of a halide in r²SCAN+rVV10 is typically 25 to 35% too narrow, by our tests."], "caution": "Some of these results are doubtful; see the notes after them.", "values": {"conductivity_W_per_m_K": null}, "structure": {"cell": {"a": 6.547}, "sites": [["Rb", "4a", 0, 0, 0], ["Cl", "4b", 0.5, 0.5, 0.5]], "relaxed_in": "r²SCAN+rVV10", "starting_structure": "a measured one from the Crystallography Open Database"}, "measured": ["The measured thermal conductivity of the lattice is 2.8 W/(m K), at 300 K (quoted by Toher et al., arXiv:1407.7789, 2014).", "Defects scatter too, so a real sample's value tends to lie below a perfect crystal's."], "ground_state": {"method": "r²SCAN+rVV10", "program": "dft", "energy_above_hull_meV_per_atom": 0, "magnetic_order": "none"}, "notes_on_the_results": {"notes": ["The conductivity isn't settled, since in displacements as large as thermal motion's at 600 K the cubic forces are 44.5% of the harmonic ones, and we trust force constants of the lattice at rest only up to 30%. The fitted force constants give no imaginary phonon.", "Its phonons' widths are on average 13.3% of their frequencies, where we trust this perturbation theory only up to 8%. Without four-phonon scattering, whose calculated rates are unsure once they are so high, the mean width would be 3.9%. The solution itself came to 1.31 W/(m K), as a mean over directions. That and the figures below may be far off, and count as no values. In our tests, crystals that were too anharmonic mostly came out at 0.4 to 0.9 times their measured conductivities, but CuI at 4 times. The force constants were fitted to the forces in 72 randomly displaced supercells, with Born charges found by perturbation theory with r²SCAN.", "The heat capacity is 1.17 MJ/(m³ K). In displacements as large as classical thermal motion's, the cubic forces are 44% of the harmonic ones. The strongest bonds set that figure, which says little of a loosely held atom. Over all the modes, most of which carry little heat, the phonons' widths are on average 13.3% of their frequencies, and would be 3.9% without four-phonon scattering. Four-phonon collisions make 35% of the scattering of those that carry the heat.", "Half of the heat is carried by phonons below 44 cm⁻¹, and nine tenths below 74, in a spectrum that reaches 179 and whose widest gap runs from 103 to 115. Half is carried by free paths of over 5.7 nm, in modes that hold 7.2% of the heat capacity. Half is carried by phonons that are faster than 1.9 km/s, and half by those that live longer than 2.8 ps. These medians follow whichever modes still carry the heat, so more scattering can raise them.", "By frequency, in steps of 10 cm⁻¹ from zero, the shares of the heat are 3, 11, 10, 16, 21, 17, 9, 4 and 4%, with 3% above 90. By branch, counted from the lowest at each wavevector, they are 43, 34, 21, 0, 0 and 1%.", "These are the 8 modes with the largest shares of the heat on this mesh of 9,261 wavevectors, each with its number of equivalent wavevectors, its frequency, speed and lifetime, and their joint share: branch 3 at q = (1/21, 1/21, 1/21), ×8, 12 cm⁻¹, 2.9 km/s, 63 ps, 4.1%; branch 2 at q = (1/7, 1/21, 1/21), ×24, 14 cm⁻¹, 2.5 km/s, 11 ps, 1.1%; branch 1 at q = (2/21, 2/21, 0), ×12, 9 cm⁻¹, 1.2 km/s, 69 ps, 1.0%; branch 1 at q = (5/21, 1/7, 1/21), ×48, 20 cm⁻¹, 2.1 km/s, 7.9 ps, 0.9%; branch 1 at q = (4/21, 2/21, 0), ×24, 13 cm⁻¹, 1.2 km/s, 39 ps, 0.9%; branch 1 at q = (2/21, 0, 0), ×6, 6 cm⁻¹, 1.2 km/s, 100 ps, 0.8%; branch 2 at q = (2/21, 0, 0), ×6, 6 cm⁻¹, 1.2 km/s, 100 ps, 0.8%; branch 3 at q = (2/21, 2/21, 2/21), ×8, 24 cm⁻¹, 2.9 km/s, 17 ps, 0.8%. The modes nearest Γ also stand for the longer waves that the mesh misses, so their shares, and those of the lowest frequencies, depend on the mesh. The four-phonon rates are sampled at random, so the lifetime and share of a mode that is scattered mostly that way can be far off.", "It would be 65% higher without four-phonon scattering, the same with one isotope of each element, and 1% lower by relaxation times, which treat every collision as resisting the flow. Tunnelling between modes gives 7% of it, or 0.10 W/(m K), which is left out of the shares of the heat above. Our own correction for the longest sound waves, which phono3py's mesh samples poorly, gives 3% of the conductivity. In grains of 100 nm, whose walls scatter every phonon, it is 1.18 W/(m K), or 90% as much. Of the heat in those grains, tunnelling aside, half is carried below 46 cm⁻¹ and nine tenths below 77, and the lowest three branches carry 98%. Tunnelling isn't calculated again for the mean values without four-phonon scattering, with one isotope of each element and in grains, but is held at 0.10 W/(m K).", "By the fitted force constants, the lowest optical mode at Γ is 126 cm⁻¹, with 71% of its kinetic energy on Cl and 29% on Rb; and the lowest mode of the waves that double the cell, at X, is 37 cm⁻¹, moving the atoms mostly across the wavevector, with 72% of its kinetic energy on Rb and 28% on Cl. Under 40 cm⁻¹ the fit can be off by tens of cm⁻¹, and can hide a weak instability.", "At 600 K its phonons are strongly damped. Heat then also shifts their frequencies, which is left out, and can change the value by a third or more.", "A separate calculation of its harmonic spectrum, by frozen waves, found no imaginary mode at its own wavevectors."]}, "run_times": {"this_property": ["Drawing of randomly displaced supercells: 1 s on 4 vCPUs (Intel Xeon).", "r²SCAN+rVV10 single point, 60 runs: from 7 s (18 atoms, 3 k-points) to 22 s (32 atoms, 4 k-points) on 4 vCPUs (AMD EPYC), summing to 14 min.", "r²SCAN+rVV10 single point, 16 runs: from 8 s (28 atoms, 2×2×2 k-mesh) to 14 s (30 atoms, 2×2×2 k-mesh) on 16 vCPUs (AMD EPYC), summing to 2.9 min.", "r²SCAN DFPT permittivity and Born charges with their ground state (2 atoms, 5×5×5 k-mesh, further k-points of its own for the field's response): 8 s on 4 vCPUs (AMD EPYC).", "phono3py and FourPhonon, phonon Boltzmann transport with three-phonon scattering and randomly sampled four-phonon processes, after a fit of force constants to given forces (2 atoms, 9,261 three-phonon q-points): 3.2 min on 16 vCPUs (AMD EPYC).", "Together these used 2.6 vCPU-hours."]}}